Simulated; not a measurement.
{"formula": "Al8SbAs7", "space_group": "F-43m", "property": "infrared spectrum", "method": {"name": "r²SCAN, from the harmonic vibrations at Γ and the Born charges", "program": "dft", "known_error": "In our tests of r²SCAN on 200 measured infrared and Raman lines of 41 crystals, half of the frequencies were within 1.6% and nine in ten within 7%, soft ones worst, but no intensity was compared with a measurement."}, "notes": ["By symmetry, the optical modes are 3A1 + 3E, seen in Raman spectra alone; 8T2, seen in both Raman and infrared spectra; and 4T1, seen in neither.", "Only a few kinds of bond are examined in naming a mode's motion, so it may also stretch others.", "The lines are at their harmonic, transverse frequencies. Stability away from Γ wasn't calculated. Intensities are areas, averaged over directions and for a mole of the formula as it's written. A relative one has the largest as 100, and is null where symmetry forbids the line. Only the main shares of the kinetic energy are given.", "The values leave out spin–orbit coupling.", "The remaining notes are on the crystal's structure and ground state.", "The gap in r²SCAN is typically 20 to 30% too narrow, by our tests.", "With spin–orbit coupling a gap in r²SCAN is usually too narrow, so it needn't be nearer the real one than the gap without."], "values": {"infrared_active_lines": 8, "strongest_line_cm-1": 352, "its_intensity_km_per_mol": 3724, "total_intensity_km_per_mol": 5363, "highest_polar_longitudinal_frequency_cm-1": 389, "lines": [{"frequency_cm-1": 68, "symmetry": "T2", "relative_intensity": 0, "raman_active": true, "kinetic_energy": "Sb 46%, As 34%, Al 20%"}, {"frequency_cm-1": 76, "symmetry": "E", "relative_intensity": null, "raman_active": true, "kinetic_energy": "As 74%, Al 26%"}, {"frequency_cm-1": 76, "symmetry": "T1", "relative_intensity": null, "raman_active": false, "kinetic_energy": "As 75%, Al 25%"}, {"frequency_cm-1": 102, "symmetry": "T2", "relative_intensity": 0, "raman_active": true, "kinetic_energy": "As 66%, Al 25%"}, {"frequency_cm-1": 104, "symmetry": "T1", "relative_intensity": null, "raman_active": false, "kinetic_energy": "As 73%, Al 27%"}, {"frequency_cm-1": 203, "symmetry": "T2", "relative_intensity": 0, "raman_active": true, "kinetic_energy": "As 81%, Sb 17%"}, {"frequency_cm-1": 210, "symmetry": "T2", "relative_intensity": 0, "raman_active": true, "kinetic_energy": "As 98%"}, {"frequency_cm-1": 213, "symmetry": "A1", "relative_intensity": null, "raman_active": true, "kinetic_energy": "As 99%"}, {"frequency_cm-1": 314, "symmetry": "T1", "relative_intensity": null, "raman_active": false, "kinetic_energy": "Al 73%, As 27%", "motion": "stretches Al–As"}, {"frequency_cm-1": 321, "symmetry": "T2", "relative_intensity": 1, "raman_active": true, "kinetic_energy": "Al 76%, As 22%", "motion": "stretches Al–As"}, {"frequency_cm-1": 336, "symmetry": "E", "relative_intensity": null, "raman_active": true, "kinetic_energy": "Al 75%, As 25%", "motion": "stretches Al–As"}, {"frequency_cm-1": 339, "symmetry": "T2", "relative_intensity": 32, "raman_active": true, "kinetic_energy": "Al 78%, As 20%", "motion": "stretches Al–As"}, {"frequency_cm-1": 343, "symmetry": "T1", "relative_intensity": null, "raman_active": false, "kinetic_energy": "Al 74%, As 26%", "motion": "stretches Al–As"}, {"frequency_cm-1": 352, "symmetry": "T2", "relative_intensity": 100, "raman_active": true, "kinetic_energy": "Al 78%"}, {"frequency_cm-1": 365, "symmetry": "T2", "relative_intensity": 11, "raman_active": true, "kinetic_energy": "Al 95%", "motion": "stretches Al–As"}, {"frequency_cm-1": 366, "symmetry": "A1", "relative_intensity": null, "raman_active": true, "kinetic_energy": "Al 99%", "motion": "stretches Al–As"}, {"frequency_cm-1": 383, "symmetry": "E", "relative_intensity": null, "raman_active": true, "kinetic_energy": "Al 99%", "motion": "stretches Al–As"}, {"frequency_cm-1": 394, "symmetry": "A1", "relative_intensity": null, "raman_active": true, "kinetic_energy": "Al 100%", "motion": "stretches Al–Sb and Al–As"}]}, "structure": {"cell": {"a": 11.485}, "sites": [["Al", "16e", 0.13, 0.13, 0.13], ["Al", "16e", 0.6246, 0.6246, 0.6246], ["Sb", "4a", 0, 0, 0], ["As", "4b", 0.5, 0.5, 0.5], ["As", "24g", 0.5004, 0.25, 0.25]], "relaxed_in": "r²SCAN", "starting_structure": "an ordered model of a disordered alloy, made by putting other elements into a structure from the Materials Project or the Crystallography Open Database and relaxing it with the learned potential PET-OMat"}, "ground_state": {"method": "r²SCAN", "program": "dft", "energy_above_hull_meV_per_atom": 20, "magnetic_order": "none"}, "notes_on_the_results": {"notes": ["The Born charges, as means over directions and each element's atoms, are 2.14 for Al, −1.78 for Sb and −2.19 for As. A flat surface's strongest phonon polariton, at which the permittivity is −1, lies at 385 cm⁻¹."]}, "run_times": {"this_property": ["r²SCAN DFPT Γ-point phonons, permittivity and Born charges with their ground state (16 atoms, 4×4×4 k-mesh, further k-points of its own for the field's response): 36 s on 16 vCPUs (AMD EPYC)."]}}